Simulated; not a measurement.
{"film": "amorphous In–Ga–Zn oxide (In:Ga:Zn = 3:2:1)", "defect": "one added H", "method": "Plane-wave PAW DFT in VASP 6.6.1, with the potentials In_d, Ga_d_GW, Zn, O and H, at 450 eV, in a periodic amorphous cell of about 72 metal atoms, made self-consistent at the one k-point (¼, ¼, ¼). Each run begins with a rough one in PBEsol, which in a charged cell gives a BRMIX warning, as it starts from neutral atoms. Every run is a single point at a structure that r²SCAN relaxed in our DFT code, in a cell that a learned potential had quenched. A defect's structure is a minimum from a search about one site. It needn't be the lowest there, nor its charge the stable one. The cell has one defect for about 100 O, and a uniform background cancels any charge. Its O are matched to the perfect film's by the least movement, which also names any vacant site, and a distance from the defect is from the nearest of that site and its H. r²SCAN and LAK are meta-GGAs, and HSE06 is a screened hybrid. A shift is a core electron's binding energy, as XPS sees it, less its element's mean in the perfect cell. An initial-state shift has no hole, and is that of the depth of r²SCAN's 1s level, for the metals too. A shift with the hole comes from the cost in total energy of taking an electron from one atom's O 1s, In 3d, Ga 2p or Zn 2p shell and out of the cell, while the valence electrons relax, without spin, and the atoms and the other core electrons are held. That cost less the 1s level's depth is set against its mean over eight O, or two atoms of that metal, drawn at random from the perfect cell, and the difference is added to the initial-state shift. A defect's cell is aligned with the perfect one on the levels of the half of the atoms that lie furthest from the defect. The atoms described are any hydroxyl's O, the nearest metal to any H on metal and, where electrons are trapped, the nearby metal or pair of metals whose spheres gain most s electrons in r²SCAN. Beside an H, those must also match the metals that hold the electrons in our DFT code. If that leaves no O or no metal, the most changed one is added, which is that within 4 Å whose 1s level the defect moves most, up or down. In, Ga and Zn count as bonded to O within 2.65, 2.35 and 2.5 Å, and to H within 2.45, 2.2 and 2.25, and H to O within 1.3.", "film's_making": "The film is modelled by 8 cubic, periodic and stoichiometric cells of 174 atoms, with no surface and no hydrogen of their own. A learned potential cooled each from a melt, at 10 K/ps from 1,900 to 700 K, at no pressure. r²SCAN relaxed the cells to zero pressure, though a cube keeps a shear stress of about 1 GPa, and aged them: it put a vacancy (neutral, and +2) or a proton at each O, or a hydride beside each metal atom, relaxed, undid that and relaxed again, and kept any form that was over 0.04 eV lower with no O–O or metal–metal bond. A wider search can still find lower ones. A sputtered or ALD film isn't made so, and its structure may differ.", "known_errors": "An initial-state shift can have the wrong sign beside a defect: in our first 450 or so defects, r²SCAN's hole added 0.4 to 1.0 eV at a hydroxyl, and took 0.3 to 1.0 eV from a metal with trapped electrons, 0.2 ± 0.1 from a hydride's metal and 0.1 ± 0.2 from an O beside a vacancy. Beside a charged defect that was alone, with no free carriers, the shifts would be roughly 0.2 eV higher for each positive charge and lower for each negative one, which can be 100% of them, and that isn't added. The few drawn atoms leave the zero of the shifts with a hole unsure by about 0.04 eV, or 8% of a shift of 0.5 eV. In five defects' cells, a cutoff of 600 eV or four k-points moved r²SCAN's shifts by at most 0.01 eV, or 2% of their mean size. Between gases, such shifts were within about 5% of those of PySCF with all electrons, though each metal had only two or three gases. No larger cell was tried, and no second code has repeated a film.", "lab_check": "Against hydroxyls' measured O 1s shifts in eight crystalline hydroxides and oxyhydroxides, r²SCAN's were 14% (0.16 eV) off on average, mostly too small, which passes our bar of 25%. LAK's and HSE06's were 12% off. In amorphous InGaZnO₄, ZnGa₂O₄ and ZnAl₂O₄, seven separations of O 1s from a metal's line, less the same in that metal's own oxide, were 92% (0.23 eV) off in r²SCAN, which misses that bar, though the sources themselves scatter by 0.1 to 0.3 eV. The shifts of metal–metal bonds in GaSe and InSe had the right sign and were 33% too small, but are too few for a test. No shift at a vacancy or a hydride was checked.", "series": "XPS shifts: added H atoms in amorphous In–Ga–Zn oxide (In:Ga:Zn = 3:2:1)", "cell": {"name": "cell 4, site 166", "atoms_with_no_defect": "In36 Ga24 Zn12 O102", "side_Å": 13.03, "film's_density_g/cm³": 6.15}, "charge": "−1", "hydrogen_is": "a hydroxyl", "atoms_within_4_Å_of_the_defect_or_described_below,_by_their_numbers_in_this_cell,_xyz_in_Å": "H 174: 0.00 0.00 0.00; O 142: 0.15 -0.35 -0.89; In 13: -1.15 -2.17 -0.86; Zn 60: 0.09 1.38 -2.24; In 29: 2.40 -0.48 -1.10; O 102: -0.30 -2.53 1.03; Ga 39: -2.59 0.97 -0.19; O 166: -2.69 -0.84 -0.21; O 101: -1.49 2.04 -1.28; O 107: -2.11 1.25 1.56; O 172: 2.81 0.84 0.57; O 170: 0.82 2.87 0.21; Ga 58: 1.44 2.03 1.70; O 157: 2.61 -1.91 0.59; O 129: 2.02 1.52 -2.13; O 146: 1.82 0.63 2.99; Ga 37: 1.41 -3.24 1.06; O 164: -0.06 2.50 3.01; In 30: -0.87 -2.36 3.01; O 110: -2.00 -1.87 -2.87; O 131: 0.17 -3.57 -1.71; In 6: 1.81 -2.64 -2.95", "about_this_form": ["In r²SCAN this form's highest filled level lies over the conduction edge or within 0.3 eV of it, so in a larger cell the band may take its electrons.", "Its H is bonded as at charge +1, and metals nearby trap the two further electrons. Except in Ga-rich films with no In, such forms nearly always lie over their site's form at +1 in HSE06, even with the Fermi level at the conduction edge."], "atoms": [{"line": "O 1s of atom 142", "is": "a hydroxyl's O", "neighbours_(and_how_many_O_each_metal_has)": "Zn at 2.20 Å (4 O), In at 2.24 Å (6 O), In at 2.26 Å (5 O); H at 0.968 Å", "from_the_defect_Å": 0.97, "in_the_perfect_film": "In at 2.08 Å (5 O), In at 2.12 Å (5 O), In at 2.21 Å (6 O)", "moved_from_there_Å": 1.64, "initial-state_shift_in_r²SCAN_eV": 0.82, "of_which_the_change_from_the_perfect_film_eV": 0.9, "shift_with_the_hole_eV": {"r²SCAN": 1.44, "LAK": 1.54, "HSE06": 1.42}}, {"line": "In 3d of atom 6", "is": "a metal with a share of the trapped electrons", "neighbours": "O at 2.13, 2.19 and 2.25 Å; nearest metal In at 2.90 Å", "from_the_defect_Å": 4.35, "in_the_perfect_film": "O at 2.08, 2.12, 2.16, 2.16 and 2.32 Å; nearest metal Ga at 3.00 Å", "moved_from_there_Å": 0.78, "s_electrons_gained_in_r²SCAN": 0.22, "initial-state_shift_in_r²SCAN_eV": 0.15, "of_which_the_change_from_the_perfect_film_eV": -0.15, "shift_with_the_hole_eV": {"r²SCAN": -0.44, "LAK": -0.47, "HSE06": -0.49}}], "other_atoms_within_4_Å": {"columns": "the atom (and its neighbours), its distance from the defect in Å, its initial-state shift in r²SCAN, and the change in that from the perfect film, in eV", "rows": ["In 13 (6 O) 2.60 -0.08 -0.05", "Zn 60 (4 O) 2.64 -0.34 -0.20", "In 29 (5 O) 2.69 0.00 0.17", "O 102 (In2Ga) 2.75 0.15 -0.06", "Ga 39 (4 O) 2.77 -0.17 0.10", "O 166 (In3Ga) 2.83 -0.04 -0.06", "O 101 (In2GaZn) 2.83 0.12 0.00", "O 107 (InGa2) 2.91 0.22 0.06", "O 172 (In3Ga) 2.99 -0.20 -0.12", "O 170 (In2Ga) 3.00 -0.41 0.06", "Ga 58 (5 O) 3.01 0.16 0.11", "O 157 (In2Ga) 3.29 -0.23 -0.13", "O 129 (In2Zn2) 3.30 -0.55 -0.23", "O 146 (In3Ga) 3.55 0.21 0.03", "Ga 37 (4 O) 3.69 -0.08 -0.01", "O 164 (InGa2Zn) 3.92 0.32 0.00", "In 30 (5 O) 3.92 0.76 -0.07", "O 110 (In3Ga) 3.97 0.52 -0.01", "O 131 (In2Ga) 3.97 -0.06 0.29"]}, "initial-state_shifts_in_r²SCAN_of_the_cell's_101_O_other_than_a_hydroxyl's": {"mean_change_from_the_perfect_film_of_the_12_within_4_Å_eV": -0.01, "greatest_eV": {"here": 0.91, "at_the_same_sites_in_the_perfect_film": 0.91}, "number_over_+0.8_eV": {"here": 1, "at_the_same_sites_in_the_perfect_film": 1}}, "rough_addition_to_the_shifts_beside_the_defect_if_it_were_alone,_with_no_background_or_free_carriers,_as_a_point_charge_in_the_film's_calculated_static_permittivity_eV": -0.19, "mean_seconds_for_one_hole_on_16_vCPUs,_with_the_last_two_starting_from_r²SCAN's_orbitals": {"the start in PBEsol": 297, "r²SCAN": 500, "LAK": 608, "HSE06": 3260}, "run_times": ["r²SCAN ground state, with core levels and field gradients, in VASP, 2 runs (174 to 175 atoms): 548 to 782 s each on 16 vCPUs (AMD EPYC).", "single points with a core hole in r²SCAN, then LAK, then HSE06, in VASP, 2 runs (175 atoms): 4,427 to 4,903 s each on 16 vCPUs (AMD EPYC, Intel Xeon).", "LAK ground state, with core levels and field gradients, in VASP (175 atoms): 626 s on 16 vCPUs (AMD EPYC).", "HSE06 ground state, with core levels and field gradients, in VASP (175 atoms): 2,841 s on 16 vCPUs (AMD EPYC)."]}